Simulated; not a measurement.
{"formula": "NiCuAl", "space_group": "P6_3/mmc", "property": "Bader charges", "method": {"name": "r²SCAN, with Bader's analysis of the density", "program": "our DFT code", "known_error": "In our tests on over 100 crystals, our DFT code's and VASP's mean charges of an element differed by 0.01 e in the median, and by about 0.3 e at most, in perchlorates, where our DFT code's match a calculation with all the electrons."}, "notes": ["A Bader charge is not an oxidation state: in a salt it's usually smaller, and in an alloy it also counts how the atoms share the space.", "Our own script averages the atoms' charges, and gives any maximum of the density on a bond between two like atoms of a non-metal or metalloid to those atoms.", "Electrons between the atoms, as in an electride, count as an atom's unless the density has a maximum there."], "values": {"mean_charges_e": {"Ni": -1.42, "Cu": -0.34, "Al": 1.77}, "mean_basin_volumes_Å3": {"Ni": 16.4, "Cu": 12.7, "Al": 6.3}}, "structure": {"cell": {"a": 4.062, "c": 4.964}, "sites": [["Ni", "2c", "1/3", "2/3", 0.25], ["Cu", "2a", 0, 0, 0], ["Al", "2d", "1/3", "2/3", 0.75]], "relaxed_in": "r²SCAN", "starting_structure": "a calculated one from the Alexandria database"}, "ground_state": {"method": "r²SCAN", "program": "our DFT code", "energy_above_hull_meV_per_atom": 93, "magnetic_order": "none"}, "notes_on_the_results": {"notes": ["The remaining notes are on the crystal's structure and ground state.", "Another structure of this formula, one from Alexandria in space group Cmcm, lies 56 meV per atom below the crystal."]}, "run_times": {"this_property": ["Our DFT code, r²SCAN single point with Bader charges (6 atoms, 1,440 k-points): 25 s on 4 vCPUs (Intel Xeon)."]}}